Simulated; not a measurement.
{"formula": "Zr5FeAu2", "space_group": "Pbam", "property": "magnetic ordering temperature, exchange couplings and magnons", "method": {"name": "r²SCAN linear response, with a classical Monte Carlo", "program": "The DFT code and UppASD 6.0.2"}, "notes": ["The spins are turned slightly, with all the electrons free to relax, and the energy is mapped on E = −Σ J e·e over pairs of unit vectors, so a positive J favours parallel spins.", "The response is on a k-mesh of 360 points, with 172 empty bands and a smearing of 0.1 eV.", "The Curie–Weiss temperature is much rougher than an ordering temperature, and can have the wrong sign where couplings compete.", "A coupling's neighbours are the number of such pairs that an atom of its first site has, on average.", "An element's sites are numbered as they come in the structure.", "The values leave out spin–orbit coupling.", "The remaining notes are on the crystal's structure and ground state.", "r²SCAN puts the magnetic metals Cr, Fe and Co too low in energy beside many of their compounds, so one that has been made can seem unstable, most of all where that element is among its competing phases."], "caution": "Some of these results are doubtful; see the notes after them.", "values": {"neel_temperature_K": 25, "mean_field_temperature_K": 34, "curie_weiss_temperature_K": 6.1, "model_keeps_the_order": true, "magnon_bandwidth_meV": 101, "fastest_magnon_speed_km_per_s": 28, "slowest_magnon_speed_km_per_s": 19, "mean_spins_with_what_they_induce_μB": {"Fe": 0.26}, "chief_couplings": [{"pair": "Fe–Fe", "distance_Å": 4.3, "neighbours": 2, "spins": "parallel", "J_meV": 2.15}, {"pair": "Fe–Fe", "distance_Å": 6.36, "neighbours": 4, "spins": "opposed", "J_meV": -0.47}, {"pair": "Fe–Fe", "distance_Å": 7.3, "neighbours": 2, "spins": "parallel", "J_meV": -0.11}, {"pair": "Fe–Fe", "distance_Å": 7.67, "neighbours": 8, "spins": "opposed", "J_meV": -0.2}, {"pair": "Fe–Fe", "distance_Å": 8.47, "neighbours": 4, "spins": "parallel", "J_meV": 0.18}, {"pair": "Fe–Fe", "distance_Å": 8.6, "neighbours": 2, "spins": "parallel", "J_meV": 0.27}]}, "structure": {"cell": {"a": 7.299, "b": 10.41, "c": 4.3}, "sites": [["Zr", "2a", 0, 0, 0], ["Zr", "4g", 0.1416, 0.2993, 0], ["Zr", "4h", 0.1795, 0.5792, 0.5], ["Fe", "2c", 0, 0.5, 0], ["Au", "4h", 0.0679, 0.8362, 0.5]], "relaxed_in": "r²SCAN", "starting_structure": "a calculated one from the Alexandria database"}, "ground_state": {"method": "r²SCAN", "program": "dft", "energy_above_hull_meV_per_atom": 77, "magnetic_order": "antiferromagnetic", "kind_of_order_is_decided_in_this_method": false}, "notes_on_the_results": {"notes": ["In this calculation it is a metal. The moment on Zr1 (0.11 μB) counts as induced, and not as a spin.", "All of one atom's couplings add up to: Fe +8.68 meV. In such a sum each counts as positive where it favours this order. The model fades them out between 7 and 14 Å, and each sum is of the faded ones, though the chief couplings are given whole. In the model, parallel spins lie 3.6 meV per spin above this order, with the structure held.", "In the model this order is stable against every small turn, so no spiral, canting or other order lies lower.", "Moments this small change their size as they turn, which the model leaves out, so the temperatures may be wrong by a factor of two or more.", "The magnons are from linear spin-wave theory without anisotropy. The higher magnons would be broadened by the electrons' spin flips. The model holds these small moments at a fixed size, so its magnons may be far off.", "The remaining notes are on the crystal's structure and ground state.", "The magnetic order is undecided, since the lowest states are too close to rank with confidence. DFT often gives a metal weak moments that the real one lacks, so this one's may not be real."]}, "run_times": {"this_property": ["r²SCAN single point (16 atoms, 48 k-points, spin-polarised, light settings): 66 s on 4 vCPUs (Intel Xeon).", "r²SCAN single point with exchange couplings (16 atoms, 360 k-points, spin-polarised): 71 min on 32 vCPUs (Intel Xeon).", "UppASD, classical Heisenberg Monte Carlo temperature scan with the model's ground state and spin waves (2 spins and 70 couplings per cell, supercells of some thousands of spins): 19 s on 16 vCPUs (Intel Xeon).", "Together these used 38 vCPU-hours."]}}